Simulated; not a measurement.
{"formula": "TiNbPtAl", "space_group": "Pmmm", "property": "Bader charges", "method": {"name": "r²SCAN, with Bader's analysis of the density", "program": "our DFT code", "known_error": "In our tests on over 100 crystals, our DFT code's and VASP's mean charges of an element differed by 0.01 e in the median, and by about 0.3 e at most, in perchlorates, where our DFT code's match a calculation with all the electrons."}, "notes": ["A Bader charge is not an oxidation state: in a salt it's usually smaller, and in an alloy it also counts how the atoms share the space.", "Our own script averages the atoms' charges, and gives any maximum of the density on a bond between two like atoms of a non-metal or metalloid to those atoms.", "Electrons between the atoms, as in an electride, count as an atom's unless the density has a maximum there.", "The values leave out spin–orbit coupling."], "structure": {"cell": {"a": 3.728, "b": 4.073, "c": 4.181}, "sites": [["Ti", "1a", 0, 0, 0], ["Nb", "1f", 0.5, 0.5, 0], ["Pt", "1d", 0.5, 0, 0.5], ["Al", "1g", 0, 0.5, 0.5]], "relaxed_in": "r²SCAN", "starting_structure": "a calculated one from the Alexandria database"}, "values": {"mean_charges_e": {"Ti": 1.25, "Nb": 0.36, "Pt": -2.46, "Al": 0.84}, "mean_basin_volumes_Å3": {"Ti": 10.3, "Nb": 16.7, "Pt": 25.8, "Al": 10.7}}, "ground_state": {"method": "r²SCAN", "program": "our DFT code", "energy_above_hull_meV_per_atom": 95, "magnetic_order": "none"}, "run_times": {"this_property": ["Our DFT code, r²SCAN single point with Bader charges (4 atoms, 3,168 k-points): 31 s on 4 vCPUs (AMD EPYC)."]}}